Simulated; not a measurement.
{"formula": "Cs3Au2Br7", "space_group": "I4/mmm", "property": "Mössbauer parameters", "of": {"nucleus": "197Au"}, "method": {"name": "r²SCAN+rVV10", "program": "dft", "known_error": "In our tests on ten salts, and no alloy, its splittings missed the measured ones by 0.4 mm/s on average, and by as much where they were small."}, "notes": ["The parameters are for atoms at rest. They are calculated with harder PAW data than usual. Velocities are for the γ ray of 77.3 keV.", "Spin–orbit coupling is left out, which can move the gradients at and beside Au. In our tests it moved some heavy elements' by next to nothing, and Bi's in Bi₂Se₃ by over half.", "The line was fitted to shifts from −1.47 to +2.45 mm/s, so one outside that range may be further off."], "caution": "Some of these results are doubtful; see the notes after them.", "values": {"sites": {"Au": {"isomer_shift_mm_per_s": null, "quadrupole_splitting_mm_per_s": null}}}, "structure": {"cell": {"a": 5.402, "c": 27.849}, "sites": [["Cs", "2a", 0, 0, 0], ["Cs", "4e", 0, 0, 0.1799], ["Au", "4e", 0, 0, 0.4049], ["Br", "2b", 0, 0, 0.5], ["Br", "4e", 0, 0, 0.3086], ["Br", "8g", 0, 0.5, 0.0918]], "relaxed_in": "r²SCAN+rVV10", "starting_structure": "a guess, made by putting other elements into a known structure and scaling its cell"}, "ground_state": {"method": "r²SCAN+rVV10", "program": "dft", "energy_above_hull_meV_per_atom": 36, "magnetic_order": "none"}, "notes_on_the_results": {"notes": ["At Au the isomer shift comes out as −2.61 mm/s.", "At Au the quadrupole splitting comes out as 0.39 mm/s in size. That isn't given as a value, since a coarser mesh of k-points changes it by 0.25 mm/s.", "The isomer shift is against a source in Pt, from the density at the nucleus by a straight line that is fitted to the measured shifts of 12 sites. It misses those by nearly a fifth of their range, so the shift isn't given as a value.", "The remaining notes are on the crystal's structure and ground state.", "In our runs, under 1% of the halogen-rich crystals that began from a measured structure were metals without moments. So the real crystal may distort, split its valences or take moments, and have a gap, though HSE06 seldom opened one in such a metal's own structure."]}, "run_times": {"this_property": ["r²SCAN+rVV10 single point with electric field gradients, 2 runs (12 atoms, 800 eV cutoff): 15 s (243 k-points) and 2.3 min (576 k-points) on 16 vCPUs."]}}